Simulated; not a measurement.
{"formula": "Au4Zn3", "space_group": "R-3m", "property": "electric field gradients and quadrupole couplings", "method": {"name": "r²SCAN", "program": "dft", "known_error": "These runs use's own PAW data, which differ from the ground state's."}, "notes": ["The gradients are for atoms at rest. Vzz is the tensor's principal value of largest size. A coupling is the size of eQVzz/h, for the isotope's tabulated quadrupole moment Q (Stone, IAEA, INDC(NDS)-0833, 2021). A site's number counts its element's sites in the structure's order.", "Spin–orbit coupling is left out, which can move the gradients at and beside Au. In our tests it moved some heavy elements' by next to nothing, and Bi's in Bi₂Se₃ by over half."], "caution": "Some of these results are doubtful; see the notes after them.", "values": {"sites": {"Au1": {"Vzz_1e21_V_per_m2": -5.38, "asymmetry": 0.0, "Vzz_axis": "along c (towards a neighbouring Zn)", "isotope": "197Au", "quadrupole_coupling_size_MHz": 71.2, "highest_NQR_line_MHz": 35.6}, "Au2": {"Vzz_1e21_V_per_m2": 6.96, "asymmetry": 0.0, "Vzz_axis": "along c (towards a neighbouring Zn)", "isotope": "197Au", "quadrupole_coupling_size_MHz": 92.0, "highest_NQR_line_MHz": 46.0}, "Zn1": {"Vzz_1e21_V_per_m2": -1.25, "asymmetry": 0.0, "isotope": "67Zn", "quadrupole_coupling_size_MHz": 3.68, "highest_NQR_line_MHz": 1.1}, "Zn2": {"Vzz_1e21_V_per_m2": 0.49, "asymmetry": 0.0, "isotope": "67Zn", "quadrupole_coupling_size_MHz": 1.44, "highest_NQR_line_MHz": 0.432}}}, "structure": {"cell": {"a": 4.385, "c": 21.224}, "sites": [["Au", "6c", 0, 0, 0.1266], ["Au", "6c", 0, 0, 0.3801], ["Zn", "3a", 0, 0, 0], ["Zn", "6c", 0, 0, 0.2488]], "relaxed_in": "r²SCAN", "starting_structure": "a calculated one from the Alexandria database"}, "ground_state": {"method": "r²SCAN", "program": "dft", "energy_above_hull_meV_per_atom": 42, "magnetic_order": "none"}, "notes_on_the_results": {"notes": ["By Löwdin's projections in the DFT code, Au1's d orbitals hold 9.79 electrons, and dxy + dx²−y² − (dxz + dyz)/2 − dz² is +0.02, with z along the axis of Vzz; Au2's d orbitals hold 9.80 electrons, and dxy + dx²−y² − (dxz + dyz)/2 − dz² is −0.03, with z along the axis of Vzz. These counts move charge from anions to cations, so they compare only between sites with like neighbours, and to about 0.03 electron. A positive imbalance makes Vzz more positive, but uneven p orbitals, which aren't counted, often outweigh it.", "The gradient at Au1 and Au2 is less sure than the known error says. Those of linear gold(I) were 11 to 38% too small, and those of square-planar gold(III) up to 1.9 mm/s off, most of all where the measured one is near zero.", "At Zn1 and Zn2, a coarser mesh of k-points may change the gradient by up to a quarter, or by 0.04 × 10²¹ V/m² where it is small.", "The remaining notes are on the crystal's structure and ground state.", "Another structure of this formula, one from Alexandria in space group R-3, lies 27 meV per atom below the crystal."]}, "run_times": {"this_property": ["r²SCAN single point with electric field gradients (7 atoms, 4,000 k-points): 96 s on 4 vCPUs (Intel Xeon).", "r²SCAN single point with electric field gradients on a coarser k-mesh as a check (7 atoms, 1,728 k-points): 38 s on 4 vCPUs (Intel Xeon).", "r²SCAN single point (7 atoms, 864 k-points): 26 s on 4 vCPUs (Intel Xeon).", "Together these used 11 vCPU-minutes."]}}